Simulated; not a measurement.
{"formula": "RbCe2Br7", "space_group": "Cmmm", "property": "electric field gradients and quadrupole couplings", "method": {"name": "r²SCAN+U (U = 1 eV on Ce)", "program": "dft", "known_error": "In our tests on 74 crystals, none a known magnet or with a U, 83 quadrupole couplings lay typically 10% from the measured ones, but small ones can be far off, and in four salts with nearly degenerate d orbitals Fe's Mössbauer splittings were mostly 1.6 to 3 times too large."}, "notes": ["The gradients are for atoms at rest. Vzz is the tensor's principal value of largest size. A coupling is the size of eQVzz/h, for the isotope's tabulated quadrupole moment Q (Stone, IAEA, INDC(NDS)-0833, 2021). A site's number counts its element's sites in the structure's order.", "Spin–orbit coupling is left out, which can move the gradients at and beside Ce. In our tests it moved some heavy elements' by next to nothing, and Bi's in Bi₂Se₃ by over half.", "The gradients are those of the magnetic state, whose order, uneven filling of the orbitals or slight distortion can give a site a gradient or an asymmetry that the structure's symmetry forbids. Where it makes a site's atoms differ, the largest is given. An NQR line leaves out the hyperfine field of that order, which would split it.", "The remaining notes are on the crystal's structure and ground state.", "In our tests on UO₂, CeO₂ and CeF₃, the gap in r²SCAN+U was about 1 to 3 eV too narrow (against the measured gaps in Chen and Kaltsoyannis, J. Phys. Chem. C 126, 11426, 2022; Lukens et al., Chemical Science, 2023; and Itoh et al., Journal of Luminescence, 2009).", "r²SCAN+U can choose the wrong magnetic order, or give one to a crystal that really has none."], "caution": "Some of these results are doubtful; see the notes after them.", "values": {"sites": {"Rb": {"Vzz_1e21_V_per_m2": -1.34, "asymmetry": 0.73, "isotope": "87Rb", "quadrupole_coupling_size_MHz": 4.32, "highest_NQR_line_MHz": 2.34}, "Ce": {"Vzz_1e21_V_per_m2": null}, "Br1": {"Vzz_1e21_V_per_m2": 16.7, "asymmetry": 0.81, "Vzz_axis": "along b (towards a neighbouring Ce)", "isotope": "79Br", "quadrupole_coupling_size_MHz": 125, "highest_NQR_line_MHz": 69.0}, "Br2": {"Vzz_1e21_V_per_m2": 12.9, "asymmetry": 0.16, "Vzz_axis": "along c (towards a neighbouring Ce)", "isotope": "79Br", "quadrupole_coupling_size_MHz": 96.0, "highest_NQR_line_MHz": 48.2}, "Br3": {"Vzz_1e21_V_per_m2": 5.76, "asymmetry": 0.33, "Vzz_axis": "at 42° to its shortest bond (to Ce)", "isotope": "79Br", "quadrupole_coupling_size_MHz": 43.0, "highest_NQR_line_MHz": 21.9}}}, "structure": {"cell": {"a": 9.309, "b": 14.766, "c": 5.807}, "sites": [["Rb", "2a", 0, 0, 0], ["Ce", "4j", 0, 0.3004, 0.5], ["Br", "2c", 0.5, 0, 0.5], ["Br", "4i", 0, 0.284, 0], ["Br", "8q", 0.1884, 0.136, 0.5]], "relaxed_in": "r²SCAN+U (U = 1 eV on Ce)", "starting_structure": "a calculated one from the Alexandria database"}, "ground_state": {"method": "r²SCAN+U", "program": "dft", "energy_above_hull_meV_per_atom": 50, "magnetic_order": "antiferromagnetic", "kind_of_order_is_decided_in_this_method": false}, "notes_on_the_results": {"notes": ["In 10²¹ V/m², Vzz comes out as +4.01 (asymmetry 0.67) at Ce. That isn't given as a value, since the f shell may be partly filled, and this calculation can't be relied on for which of its orbitals are filled.", "By Löwdin's projections, Br1's p orbital along the axis of Vzz holds 1.69 electrons, and the two across it 1.88 each on average; Br2's p orbital along the axis of Vzz holds 1.70 electrons, and the two across it 1.87 each on average; Br3's p orbital along the axis of Vzz holds 1.75 electrons, and the two across it 1.86 each on average. These counts move charge from anions to cations, so they compare only between sites with like neighbours, and to about 0.03 electron. In our tests an imbalance of under 0.2 electron followed the gradient poorly.", "Where the asymmetry is near 1, Vzz's sign and axis say little.", "The remaining notes are on the crystal's structure and ground state.", "The magnetic order is undecided, since the lowest states are too close to rank with confidence.", "The gap depends on the order: in r²SCAN+U and on the same k-points, another state, with a net moment of 2.0 μB per formula unit, has a gap that is 0.14 eV narrower.", "The electrons with a U may settle in several states, and this is the lowest that a search found in this cell."]}, "run_times": {"this_property": ["r²SCAN+U single point with electric field gradients (20 atoms, 48 k-points, spin-polarised): 47 s on 16 vCPUs (Intel Xeon).", "r²SCAN+U single point (20 atoms, 48 k-points, spin-polarised): 42 s on 16 vCPUs (Intel Xeon).", "Together these used 24 vCPU-minutes."]}}